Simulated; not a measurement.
{"formula": "KLi2SbI6", "space_group": "R-3", "property": "Bader charges", "method": {"name": "r²SCAN+rVV10, with Bader's analysis of the density", "program": "our DFT code", "known_error": "In our tests on over 100 crystals, our DFT code's and VASP's mean charges of an element differed by 0.01 e in the median, and by about 0.3 e at most, in perchlorates, where our DFT code's match a calculation with all the electrons."}, "notes": ["A Bader charge is not an oxidation state: in a salt it's usually smaller, and in an alloy it also counts how the atoms share the space.", "Our own script averages the atoms' charges, and gives any maximum of the density on a bond between two like atoms of a non-metal or metalloid to those atoms.", "The values leave out spin–orbit coupling.", "The remaining notes are on the crystal's structure and ground state.", "The gap of a halide in r²SCAN+rVV10 is typically 25 to 35% too narrow, by our tests.", "With spin–orbit coupling a gap in r²SCAN+rVV10 is usually too narrow, so it needn't be nearer the real one than the gap without."], "structure": {"cell": {"a": 7.444, "c": 24.373}, "sites": [["K", "3a", 0, 0, 0], ["Li", "6c", 0, 0, 0.1676], ["Sb", "3b", 0, 0, 0.5], ["I", "18f", -0.003, 0.3241, 0.7632]], "relaxed_in": "r²SCAN+rVV10", "starting_structure": "a calculated one from the Alexandria database"}, "values": {"mean_charges_e": {"K": 0.83, "Li": 0.91, "Sb": 1.09, "I": -0.62}, "mean_basin_volumes_Å3": {"K": 23.1, "Li": 4.2, "Sb": 22.8, "I": 51.7}}, "ground_state": {"method": "r²SCAN+rVV10", "program": "our DFT code", "energy_above_hull_meV_per_atom": 26, "magnetic_order": "none"}, "notes_on_the_results": {"notes": ["The basins leave out 7% of the cell, where the density is under 0.001 electrons per bohr³."]}, "run_times": {"this_property": ["Our DFT code, r²SCAN+rVV10 single point with Bader charges (10 atoms, 100 k-points): 41 s on 4 vCPUs (Intel Xeon)."]}}